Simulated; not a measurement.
{"formula": "ZrSnF6", "space_group": "P2/c", "property": "surface energy and band edges", "of": {"face": "(0 1 1)", "termination": "F, with F at 0.24 Å and ZrF at 0.47 Å beneath it as cut"}, "method": {"name": "r²SCAN+rVV10 on a slab, with HSE06 for the band edges that are marked so", "program": "dft", "known_error": "In our tests on ten faces, ionisation energies were on average 0.4 eV off in HSE06 and 0.8 in r²SCAN, and up to 1.1 and 1.7 too low (MgO), and seven faces' affinities 0.3 and 0.4 eV off on average, and up to 0.9 and 1.2; the surface energy is untested."}, "notes": ["Layers, chains or molecules can stay where the learned potential left them, with forces under the limit, so the outer atoms' moves are unsure.", "The cut breaks 7.4 Zr–F (2.04 to 2.27 Å) bonds per nm², besides 7.4 Sn–F (2.82 to 2.85 Å) contacts, for the two new faces together.", "The slab is bare and stoichiometric. A learned potential (PET-OMat) chose its cut and starting positions, from which r²SCAN+rVV10 relaxed it, with its middle held. A reconstruction may have been missed.", "The values leave out spin–orbit coupling.", "The remaining notes are on the crystal's structure and ground state.", "The gap of a halide in r²SCAN+rVV10 is typically 25 to 35% too narrow, by our tests."], "caution": "Some of these results are doubtful; see the notes after them.", "values": {"surface_energy_J_per_m2": 0.49, "ionisation_energy_eV": 7.51, "electron_affinity_eV": 3.26, "ionisation_energy_hse06_eV": 8.01, "electron_affinity_hse06_eV": 2.98, "gap_at_face_eV": 4.25, "tensile_surface_stress_averaged_over_directions_N_per_m": 0.0, "outer_atoms_move_out_from_slab_middle_A": {"F": -0.03}}, "structure": {"cell": {"a": 6.614, "b": 5.128, "c": 7.319, "beta": 120.01}, "sites": [["Zr", "2e", 0, 0.02, 0.25], ["Sn", "2f", 0.5, 0.5294, 0.25], ["F", "4g", 0.1074, 0.1955, 0.0262], ["F", "4g", 0.2351, 0.3075, 0.4157], ["F", "4g", 0.3083, 0.1689, 0.8099]], "relaxed_in": "r²SCAN+rVV10", "starting_structure": "a measured one from the Crystallography Open Database", "slab": {"atoms": 80, "thickness_A": 19.9, "surface_cell": {"a": 6.61, "b": 8.67, "gamma": 70.1}}}, "ground_state": {"method": "r²SCAN+rVV10", "program": "dft", "energy_above_hull_meV_per_atom": 0, "magnetic_order": "none"}, "notes_on_the_results": {"notes": ["Relaxing moves F atoms by up to 2.3 Å, so the values are of a face that has rearranged, and may no longer end as it was cut.", "Another cut of this face gives 0.44 J/m².", "The remaining notes are on the crystal's structure and ground state.", "Only estimates put some other structures of this formula higher, so one may still be lower. They rest partly on a stored DFT result in the DFT code's r²SCAN, shifted by a fit to the scale of the DFT code's r²SCAN+rVV10, and partly on a structure that a learned potential relaxed, and DFT didn't."]}, "run_times": {"this_property": ["The learned potential PET-OMat, first guess at the structure, which DFT may not use (16 atoms): 13 s on 4 vCPUs (AMD EPYC).", "The learned potential PET-OMat, screening and relaxations of candidate slabs, 3 runs (at most 128 atoms): from 97 s (1 face) to 12 min (15 faces) on 16 vCPUs, summing to 16 min.", "r²SCAN+rVV10 relaxation in a fixed cell (32 atoms, 9 k-points, cell with vacuum, 7 steps): 71 s on 4 vCPUs (Intel Xeon Platinum 8375C).", "r²SCAN+rVV10 relaxation in a fixed cell, 7 runs (cell with vacuum): from 22 s (48 atoms, 9 k-points, 6 steps) to 56 s (80 atoms, 6 k-points, 9 steps) on 16 vCPUs (AMD EPYC), summing to 4.4 min.", "r²SCAN+rVV10 single point, 11 runs (cell with vacuum): from 10 s (32 atoms, 6 k-points) to 50 s (80 atoms, 12 k-points) on 16 vCPUs (AMD EPYC), summing to 4.0 min.", "r²SCAN+rVV10 single point, 4 runs: from 8 s (16 atoms, 60 k-points) to 40 s (32 atoms, 4 k-points, cell with vacuum) on 4 vCPUs (AMD EPYC), summing to 73 s.", "r²SCAN+rVV10 single point with band energies, 4 runs (cell with vacuum): from 28 s (48 atoms, 12 k-points, bands at 20 k-points) to 77 s (80 atoms, 12 k-points, bands at 20 k-points) on 16 vCPUs (AMD EPYC), summing to 3.6 min.", "r²SCAN+rVV10 single point with band energies, 2 runs (16 atoms, bands at 1 k-point): 9 s (30 k-points) and 10 s (36 k-points) on 4 vCPUs (AMD EPYC).", "HSE06 single point with band energies (16 atoms, 30 k-points, bands at 2 k-points): 18 s on 16 vCPUs (AMD EPYC).", "HSE06 single point, 4 runs (cell with vacuum): from 2.9 min (32 atoms, 4 k-points) to 12 min (48 atoms, 4 k-points) on 16 vCPUs (AMD EPYC), summing to 27 min.", "Together these used 15 vCPU-hours.", "These runs were for 4 cuts of its faces together."]}}